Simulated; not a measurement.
{"formula": "Na2SrCaF8", "space_group": "Imm2", "property": "magnetic ground state among collinear orders", "method": {"name": "r²SCAN", "program": "dft", "known_error": "On oxides and halides that come out as metals without a U in our tests, it told rightly whether a magnet has a net moment or is an antiferromagnet in 25 of 44, and gave moments to 32 of 38 that have no magnetic order. Its competing phases and elements may have used any of our builds. Put on one zero, their energies agreed within 0.13 meV per atom in nine of ten, but about one magnetic run in fifty ended in another state."}, "notes": ["The moments are spins alone, and a site's is that within a sphere whose radius is about 0.4 of its atom's shortest bond.", "A label such as F1 counts that element's sites, in the structure's order.", "r²SCAN can give a metal moments that are too large, or that the real one lacks, and can choose the wrong order."], "caution": "Some of these results are doubtful; see the notes after them.", "structure": {"cell": {"a": 4.903, "b": 5.835, "c": 11.727}, "sites": [["Na", "2a", 0, 0, 0], ["Na", "2b", 0, 0.5, 0.2574], ["Sr", "2a", 0, 0, 0.5073], ["Ca", "2b", 0, 0.5, 0.7501], ["F", "8e", 0.2428, 0.2547, 0.874], ["F", "8e", 0.246, 0.2406, 0.1324]], "relaxed_in": "r²SCAN", "starting_structure": "a calculated one from the Alexandria database"}, "values": {"magnetic_order": "antiferromagnetic", "kind_of_order_is_decided_in_this_method": false, "net_moment_μB_per_formula_unit": 0.0, "site_moments_μB": {"F1": [0.26, -0.26], "F2": [0.26, -0.26]}, "list_of_orders": [{"order": "spins opposed in all of the F2–F2 pairs at 2.81 Å, all of the F1–F2 pairs at 2.83 Å and all at 3.03 Å", "energy_meV_per_magnetic_atom": -0.4}, {"order": "the ground state's order (spins opposed in all of the F2–F2 pairs at 2.81 Å, all of the F1–F2 pairs at 2.83 Å and none at 3.03 Å)", "energy_meV_per_magnetic_atom": -0.3}, {"order": "spins opposed in all of the F2–F2 pairs at 2.81 Å, none of the F1–F2 pairs at 2.83 Å and all at 3.03 Å", "energy_meV_per_magnetic_atom": -0.2}, {"order": "parallel spins", "energy_meV_per_magnetic_atom": 0}]}, "ground_state": {"method": "r²SCAN", "program": "dft", "energy_above_hull_meV_per_atom": 83}, "notes_on_the_results": {"notes": ["By their coarse meshes of k-points, the list's energies can be several meV off.", "The magnetic order is undecided, since the lowest states are too close to rank with confidence. One of them has a net moment of 1.0 μB per formula unit, and the values are for another. Spins are parallel out to 2.52 Å, and opposed in all of the F2–F2 pairs at 2.81 Å and in all of the F1–F2 pairs at 2.83 Å. The spins form (011) layers 1.2 to 1.4 Å apart, two up and two down.", "No state is clearly lower than this one, of those found from 53 collinear starts. The list's distances and energies, per F, are from rougher runs with fewer k-points, on the structure relaxed from parallel spins. With the full k-points, and relaxed only where that promised a gain, this state lies 0.2 meV per F below parallel spins. Relaxing this order promised next to no gain, so its structure is the one to which the parallel start relaxed. The list leaves out further states, from −0.2 up.", "The crystal's carriers and moments are those of holes in its anions' p bands. A functional without exact exchange spreads such holes too far, and so can a hybrid on the same symmetric structure. A real crystal would probably trap them, on single anions or in bonds between two, and not be a magnetic metal."]}}